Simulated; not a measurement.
{"formula": "C4H6Ag2F6O7S2", "space_group": "P-1", "property": "orbital make-up of the electronic states", "method": {"name": "r²SCAN+rVV10, with Löwdin's projections of the states", "program": "our DFT code", "known_error": "In our tests on 61 crystals, our DFT code and VASP agreed within 0.05 eV on a centre and 1 point on a share nine times in ten, but another choice of orbitals often changes a share by 10 to 60% of itself, and typically moves a centre by 0.1 eV, or by 0.3 for an early metal's d and 0.7 for a metal's p."}, "notes": ["Our DFT code projects the states on free atoms' orbitals, made orthogonal by Löwdin's method, and our own script averages over energy, so counts and shares are approximate.", "A shell's centre is the mean energy of the middle 80% of its filled states, over all its element's atoms, and its marks are the means around their 10% and 90% points. Its count includes its share of the bonds, so a formally empty shell has one too.", "Energies are from the valence-band top, and states are counted down to −12 eV. A shell may have gaps between its marks, so its centre is a mean and needn't be a level. Weight in a distant band can pull a mark far out, and the centre too.", "The shares of the highest filled and the lowest empty state are means over any states that are degenerate with them. Those within 0.3 eV can differ, since a flatter band nearby can outweigh that state.", "The remaining notes are on the crystal's structure and ground state.", "r²SCAN+rVV10 puts Cu's and Ag's filled d levels too high, so such a compound's gap is typically 0.8 to 1.5 eV too narrow, and can close."], "caution": "Some of these results are doubtful; see the notes after them.", "values": {"filled_shells": {"Ag 4d": {"electrons_per_atom": 9.9, "centre_eV": -1.35, "lower_mark_eV": -3.0, "upper_mark_eV": -0.4}, "H 1s": {"electrons_per_atom": 0.6, "centre_eV": -5.1, "lower_mark_eV": -10.2, "upper_mark_eV": -2.4}, "C 2p": {"electrons_per_atom": 2.3, "centre_eV": -5.91, "lower_mark_eV": -10.3, "upper_mark_eV": -2.4}, "O 2p": {"electrons_per_atom": 4.8, "centre_eV": -4.23, "lower_mark_eV": -7.8, "upper_mark_eV": -1.7}, "S 3p": {"electrons_per_atom": 1.4, "centre_eV": -7.09, "lower_mark_eV": -10.0, "upper_mark_eV": -4.7}, "F 2p": {"electrons_per_atom": 5.1, "centre_eV": -6.45, "lower_mark_eV": -10.0, "upper_mark_eV": -4.4}}, "shares_within_0.3_eV_of_the_valence_band_top_percent": {"Ag 4d": 64, "O 2p": 30, "C 2p": 2, "H 1s": 1, "the rest": 3}, "shares_within_0.3_eV_of_the_conduction_band_bottom_percent": {"O 2p": 6, "C 2p": 5, "Ag 4d": 2, "F 2p": 1, "H 1s": 1, "S 3p": 1, "the rest": 84}, "shares_of_the_highest_filled_state_percent": {"Ag 4d": 60, "O 2p": 35, "C 2p": 2, "H 1s": 1, "the rest": 2}, "shares_of_the_lowest_empty_state_percent": {"O 2p": 6, "C 2p": 5, "Ag 4d": 2, "H 1s": 1, "F 2p": 1, "the rest": 84}}, "structure": {"cell": {"a": 5.207, "b": 11.081, "c": 11.832, "alpha": 116.95, "beta": 91.65, "gamma": 97.73}, "sites": [["Ag", "2i", 0.0353, 0.1485, 0.029], ["Ag", "2i", 0.3651, 0.6903, 0.9964], ["H", "2i", -0.0089, 0.4448, 0.3395], ["H", "2i", 0.111, 0.2949, 0.3208], ["H", "2i", 0.2048, 0.4324, 0.1331], ["H", "2i", 0.2257, 0.4543, 0.4555], ["H", "2i", 0.4344, 0.5452, 0.3163], ["H", "2i", 0.4483, 0.6062, 0.7054], ["C", "2i", 0.0415, 0.2439, 0.6564], ["C", "2i", 0.1632, 0.4049, 0.3535], ["C", "2i", 0.3799, 0.4352, 0.2836], ["C", "2i", 0.4032, 0.8865, 0.6537], ["O", "2i", -0.0036, 0.7329, 0.1155], ["O", "2i", 0.0591, 0.4774, 0.86], ["O", "2i", 0.241, 0.0477, 0.1572], ["O", "2i", 0.3046, 0.371, 0.1471], ["O", "2i", 0.3267, 0.8357, 0.8464], ["O", "2i", 0.3869, 0.0757, 0.887], ["O", "2i", 0.4254, 0.3558, 0.8411], ["S", "2i", 0.1445, 0.3464, 0.8288], ["S", "2i", 0.4771, 0.9435, 0.8257], ["F", "2i", 0.1199, 0.1231, 0.6115], ["F", "2i", 0.1443, 0.3106, 0.5941], ["F", "2i", 0.1523, 0.8881, 0.6305], ["F", "2i", 0.2174, 0.7749, 0.3636], ["F", "2i", 0.4518, 0.0312, 0.3819], ["F", "2i", 0.4502, 0.7585, 0.5862]], "relaxed_in": "r²SCAN+rVV10", "starting_structure": "a measured one from the Crystallography Open Database"}, "ground_state": {"method": "r²SCAN+rVV10", "program": "our DFT code", "energy_above_hull_meV_per_atom": 255, "magnetic_order": "none"}, "notes_on_the_results": {"notes": ["What a shell has below the lowest energy that is counted, as in the 2s bands of N, O and F, is left out, so its count can be short. That limit may run through a band here, so the marks and centres of H 1s, C 2p, S 3p and F 2p may depend on it.", "The rest of the states lies in shells that aren't named, such as most elements' outer s, or in no orbital, as between the atoms. At the conduction-band bottom it is so large that the named shells are a poor description. Most metals' empty p shells aren't projected on, so their neighbours' counts and shares take in part of that weight.", "The remaining notes are on the crystal's structure and ground state.", "Its volume ends 6% smaller than in the measured structure from which it began. The calculation leaves out thermal and zero-point expansion."]}, "run_times": {"this_property": ["Our DFT code, r²SCAN+rVV10 single point with density of states (54 atoms, 45 k-points, 396-point k-mesh for the density of states): 3.7 min on 16 vCPUs (AMD EPYC)."]}}